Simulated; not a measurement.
{"formula": "CsC4O2N2H3S", "space_group": "C2/m", "property": "elastic stiffness", "method": {"name": "r²SCAN, from the stresses under strains of about 1% with the atoms relaxed, at 0 K", "program": "dft", "known_error": "In our tests of r²SCAN on semiconductors and insulators without moments, the bulk modulus was typically 6% from the measured one (167 crystals), and the shear modulus 4%, mostly too high (57)."}, "notes": ["The constants are the independent ones, in Voigt's notation, with x along a and y in the plane of a and b.", "The first three moduli are a polycrystal's, as Hill's means of Reuss's and Voigt's bounds, and they give the sound speeds and the Debye temperature. The hydrostatic bulk modulus is a single crystal's, in the limit of zero pressure. The minimum conductivity is Cahill's estimate of what vibrations alone would carry in the same solid fully disordered, at high temperature, and isn't the crystal's.", "Cahill's estimate counts every atom, as if the stiff vibrations within a molecule carried heat like the rest, so it may be far too high.", "An elastically stable crystal can still have unstable vibrations.", "The remaining notes are on the crystal's structure and ground state.", "The gap in r²SCAN is typically 20 to 30% too narrow, by our tests."], "caution": "Some of these results are doubtful; see the notes after them.", "structure": {"cell": {"a": 8.12, "b": 11.847, "c": 7.777, "beta": 101.13}, "sites": [["Cs", "4g", 0, 0.2455, 0], ["C", "4i", 0.1838, 0, 0.7113], ["C", "4i", 0.2672, 0, 0.3798], ["C", "8j", 0.2091, 0.1027, 0.6321], ["O", "8j", 0.1992, 0.1991, 0.6975], ["N", "8j", 0.25, 0.0968, 0.4656], ["H", "4i", 0.1527, 0, 0.8401], ["H", "8j", 0.2311, 0.3277, 0.5946], ["S", "4i", 0.3063, 0, 0.1738]], "relaxed_in": "r²SCAN", "starting_structure": "a measured one from the Crystallography Open Database"}, "values": {"bulk_modulus_GPa": 14.8, "shear_modulus_GPa": 7.2, "young_modulus_GPa": 18.7, "poisson_ratio": 0.29, "elastically_stable": true, "elastic_constants_GPa": {"C11": 15.3, "C12": 6.6, "C13": 9.3, "C22": 75.1, "C23": 12.7, "C33": 31.3, "C44": 8.9, "C55": 7.4, "C66": 3.9, "C15": -3.1, "C25": -4.4, "C35": -10.4, "C46": -3.9}, "density_g_per_cm3": 2.5, "hydrostatic_bulk_modulus_GPa": 9.8, "bulk_modulus_bounds_GPa": [9.8, 19.9], "shear_modulus_bounds_GPa": [4.2, 10.2], "universal_anisotropy_index": 8.1, "bulk_over_shear_modulus": 2.05, "young_moduli_along_x_y_z_GPa": [12.4, 69.3, 14.6], "linear_compressibilities_along_x_y_z_per_TPa": [54.7, 6.5, 41.2], "longitudinal_sound_speed_km_per_s": 3.13, "transverse_sound_speed_km_per_s": 1.7, "mean_sound_speed_km_per_s": 1.9, "debye_temperature_K": 234, "minimum_lattice_thermal_conductivity_W_per_m_K": 0.62}, "ground_state": {"method": "r²SCAN", "program": "dft", "energy_above_hull_meV_per_atom": 74, "magnetic_order": "none"}, "notes_on_the_results": {"notes": ["The crystal is so anisotropic that its polycrystal's moduli are only a rough guide."]}, "run_times": {"this_property": ["r²SCAN relaxation in a fixed cell for the elastic constants, 9 runs (26 atoms, 60 k-points): from 9 s (6 steps) to 20 s (8 steps) on 16 vCPUs (AMD EPYC), summing to 2.2 min."]}}